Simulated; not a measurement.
{"formula": "Ba2RhSbN", "space_group": "P4/mmm", "property": "Mössbauer parameters", "of": {"nucleus": "121Sb"}, "method": {"name": "r²SCAN+rVV10", "program": "dft", "known_error": "In our tests its isomer shifts missed 16 measured ones by 0.5 mm/s on average, and its quadrupole couplings missed 83 measured ones of various elements, three of them Sb's, by 10% in the median."}, "notes": ["The parameters are for atoms at rest. Velocities are for the γ ray of 37.13 keV. The coupling is eQVzz, for the ground level's tabulated quadrupole moment Q of −543 mb (Stone, IAEA, INDC(NDS)-0833, 2021).", "The isomer shift is against InSb, from the density at the nucleus by a straight line that is fitted to the measured shifts of 16 sites. In our tests that line put InSb itself at +0.47 mm/s, and not at zero. How well it ranks similar crystals hasn't been tested.", "Spin–orbit coupling is left out, which can move the gradients at and beside Sb. In our tests it moved some heavy elements' by next to nothing, and Bi's in Bi₂Se₃ by over half."], "values": {"sites": {"Sb": {"isomer_shift_mm_per_s": -0.08, "quadrupole_coupling_mm_per_s": -17.76, "Vzz_1e21_V_per_m2": 40.5, "asymmetry": 0, "Vzz_axis": "along c (towards a neighbouring Sb)"}}}, "structure": {"cell": {"a": 6.029, "c": 3.723}, "sites": [["Ba", "2e", 0, 0.5, 0.5], ["Rh", "1a", 0, 0, 0], ["Sb", "1c", 0.5, 0.5, 0], ["N", "1b", 0, 0, 0.5]], "relaxed_in": "r²SCAN+rVV10", "starting_structure": "a calculated one from the Alexandria database"}, "ground_state": {"method": "r²SCAN+rVV10", "program": "dft", "energy_above_hull_meV_per_atom": 99, "magnetic_order": "none"}, "notes_on_the_results": {"notes": ["By Löwdin's projections, Sb's valence shell holds 1.55 s and 3.65 p electrons, of which the p orbital along the axis of Vzz holds 0.97 electrons, and the two across it 1.34 each on average. These counts move charge from anions to cations, so they compare only between sites with like neighbours, and to about 0.03 electron. In our tests such counts followed large changes of a gradient, but not always those of about 10%. In a few test crystals an s electron was worth about −19 mm/s of shift, and a p electron +1."]}, "run_times": {"this_property": ["r²SCAN+rVV10 single point with electric field gradients (5 atoms, 2,940 k-points): 10 s on 16 vCPUs (AMD EPYC).", "r²SCAN+rVV10 single point with electric field gradients (5 atoms, 1,408 k-points): 13 s on 4 vCPUs (AMD EPYC).", "r²SCAN+rVV10 single point (5 atoms, 648 k-points): 18 s on 4 vCPUs (AMD EPYC).", "Together these used 4.7 vCPU-minutes."]}}